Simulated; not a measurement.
{"reaction": "[TiO(H₂O)₅]²⁺ + C₂H₂O₄ ⇌ [TiO(C₂H₂O₄)(H₂O)₄]²⁺ + H₂O", "what": "Exchange of hydroxide, oxide or water for C₂H₂O₄, to give Ti(IV) with 1 × oxalate, at a net charge of +2", "ligand": {"name": "oxalate", "as_a_neutral_molecule": "C₂H₂O₄", "SMILES_without_its_movable_protons,_and_with_its_donors_numbered": "[O-:1]C(=[O:2])C([O-:3])=[O:4]"}, "about": "An equilibrium in water at 25 °C and infinite dilution, of the sort that decides what wet etches, cleans and polishes dissolve and keep in solution. A complex here has one central atom, and is given in its lowest form found, with whatever number of bound waters that has. Ions and ligands are crossed to fill series, so many of these species would really precipitate, polymerise or react further, or form too slowly to be seen, and none of that is considered.", "series": ["Exchange of hydroxide, oxide or water for C₂H₂O₄, to give M(IV) with 1 × oxalate, at a net charge of +2", "Exchange of hydroxide, oxide or water for L, with a charge of 0, to give Ti(IV) with 1 × L, at a net charge of +2", "Exchange of hydroxide, oxide or water for C₂H₂O₄, to give Ti(IV) with n × oxalate, at a net charge of +2", "Exchange of hydroxide, oxide or water for C₂H₂O₄, to give Ti(IV) with 1 × oxalate, at a net charge of q"], "method": {"solvent": "There are two models of the water, both inside a continuum. The fuller one gives each solute 12 explicit outer waters, beyond any that are bound to its centre. The other has no outer waters. The continuum has no hydrogen bonds, and hydrates small or highly charged ions too weakly, so without outer waters a reaction that neutralises charge is often too favourable by many powers of ten.", "structures": "The learned potential OrbMol-v2, with a cheap continuum and corrections from DFT, searched the number of bound waters, the donors, the protons' places, the shape and the conformation. The lowest forms were then relaxed in B3LYP-D4 by PySCF, in C-PCM water with SMD's radii, with def2-SVP on H to F, def2-TZVP on heavier atoms (less the main groups' f functions), and diffuse functions on N, chalcogens and halogens. They were ranked by their free energy in ωB97M-V, the main method, less 8 kJ/mol for each bound water, which is our estimate of its gain from outer waters. The lowest was given outer waters, as were any close second and any likely form with one or two more bound waters, which may last only among outer ones. The lowest of those was then taken, by that method and the potential's vibrations, or by DFT's own where those were in doubt. It's used in every method. The model with no outer waters uses the form from which that cluster was begun, which needn't be its own lowest. Except under its clusters, a species is described below as it is with no outer waters.", "outer_waters": "The learned potential searched about 250 arrangements of the outer waters on that form, and B3LYP-D4 relaxed the whole of the likeliest cluster in which the solute keeps its protons and ligands. Its vibrations are from one-sided differences of DFT's forces, less the potential's estimate of their anharmonic error. A solute X has the chemical potential of X(H₂O)₁₂, less that of (H₂O)₁₂ at a twelfth of the liquid's concentration. One minimum so stands for the liquid's many arrangements. Bound waters may come off as it relaxes, which leaves more than 12 outer ones, and those further ones are subtracted at water's own chemical potential. The solute's conformation isn't searched again among the waters, so it may keep an inner hydrogen bond that they would really open. A free ligand, or an ion with only water's ligands, usually has the mean of two or three independent searches. Any CCSD(T) value with outer waters is ωB97M-V's, plus what CCSD(T) changes in the reaction without them, in which each proton is for this counted as H₃O⁺ less H₂O. There is none if a species has another form among the waters.", "free_energies": "All methods share the terms for nuclear motion: a rigid rotor with B3LYP-D4's unscaled harmonic vibrations, from differences of its forces, with Grimme's free-rotor entropy for modes under about 100 cm⁻¹. Small imaginary wavenumbers, which waters' nearly free turns often give, count as real. The terms include the spin's multiplicity and the symmetry number, which for a complex and its clusters is that of its donors on the nearest ideal polyhedron, halved if it's chiral and its ligand isn't. A linear complex has the whole molecule's, if that is larger. Other forms, conformers and orbital degeneracy aren't counted. Solutes are at 1 mol/L, and water is the pure liquid.", "stand_ins": "So it searched again, with a closed-shell element standing in for the centre, for the outer waters of [TiO(H₂O)₅]²⁺, and for the outer waters of [TiO(C₂H₂O₄)(H₂O)₄]²⁺. DFT relaxed both results with the real element, and the second was taken if it was clearly lower or a new form.", "energies": "Final energies are single points by PySCF, in the def2-TZVPD basis with density fitting, in SMD's continuum of water at 25 °C, with SMD18's radii for Br and I and at least 2 Å for each metal. Elements past Kr have def2's scalar-relativistic core potentials, and there is no other relativity, no spin–orbit coupling and no counterpoise correction. The second continuum is C-PCM, with 1.2 times the van der Waals radii (1.32 Å for H, and at least 2.4 Å for metals) and no surface tensions. The values in a vacuum are on the same structures. There most ions with two or more negative charges don't bind their last electrons, which only the basis holds in. CCSD(T) is a composite estimate of its basis limit in a vacuum, with ωB97M-V's solvation energy added: Hartree–Fock in quadruple zeta, MP2's correlation extrapolated from triple and quadruple zeta (both by PySCF), and Psi4's DLPNO-CCSD(T) less its local MP2 in triple zeta, with its normal cut-offs, but for a tight one on pairs and looser ones on triples. The bases are jun-cc-pV(n+d)Z for H, B to F and Al to Cl, cc-pwCVnZ for the d block, and aug-cc-pwCVnZ less its highest diffuse shell for the heavier p block, with core potentials from Cu on. The d block's outer cores and the heavier p block's d shells are correlated, and other cores are frozen. On 14 small reactions of ours, the local approximation was 0.014 eV (0.6% of their mean size) from canonical CCSD(T) on average, and at most 0.04 eV (3%), and bound every complex a little too weakly. The local approximation can err more for a metal's oxo ions than for other species. On seven such reactions it was within 0.04 eV of canonical CCSD(T) for four, and off by 1.0, 2.2 and 2.3 powers of ten for the rest, the last being for HMnO₄'s pKa with no outer waters, which it puts at −2.0 against the canonical −4.3 (about 50% off).", "water": "With outer waters, a water molecule's chemical potential is the step from (H₂O)₁₂ to (H₂O)₁₃, by the means of about 16 searches of each. Without them, it's that of one molecule in the continuum, at 55.34 mol/L.", "properties": "Charges, spins and Wiberg's bond orders are of ωB97M-V's orbitals in SMD, in intrinsic atomic orbitals that are built on the free atoms' Hartree–Fock orbitals. The frontier levels are that calculation's too, where the lowest empty one is often a diffuse state, and the dipole is about the centre of mass.", "tests": "Of 464 species that were searched again with twice the starts, 13 came out over 14 kJ/mol lower with outer waters, which is 2.5 powers of ten in a constant, and 13 as much higher. The largest fall was 25 kJ/mol. Of 925 searches of outer waters on ions that had several, 1 ended over 25 kJ/mol above their middle one, or the lower of two. Such a stray is left out, but wouldn't be noticed in a complex with a ligand, which nearly always has only one. In 189 reactions with no outer waters, ωB97M-V/def2-QZVPPD was 2.9 kJ/mol from the main method on average (4.2% of their free energies' mean size). In 189 reactions with no outer waters, ωB97M-V by Psi4 was 0.9 kJ/mol from the main method on average (1.3% of their free energies' mean size).", "runs": "The runs below include those on rival forms, whose warnings needn't apply to the forms that are used."}, "doubts": ["Some of these results are doubtful; see the notes after them."], "results": [{"model": "with 12 outer waters", "equation": "[TiO(H₂O)₅]²⁺ + C₂H₂O₄ ⇌ [TiO(C₂H₂O₄)(H₂O)₄]²⁺ + H₂O", "known_error": "We found too few measured constants of this sort to check it. As a rough guide, this is the check of our binding constants. Against 553 binding constants that were measured, or follow from measured constants, ωB97M-V's values with 12 outer waters were 2.5 powers of ten off on average (50% of their mean size), with a mean error of +1.8.", "scatter": "Independent searches of one solute's outer waters scatter by about 6 kJ/mol, which here is a standard deviation of about 1.4 in the value.", "log₁₀ K of exchange": {"ωB97M-V": 2.1, "PBE0-D3(BJ)": 1.9, "r²SCAN-D4": 2.3}}, {"model": "with no outer waters", "equation": "[TiO(H₂O)₅]²⁺ + C₂H₂O₄ ⇌ [TiO(C₂H₂O₄)(H₂O)₄]²⁺ + H₂O", "known_error": "We found too few measured constants of this sort to check it. As a rough guide, this is the check of our binding constants. Against 553 binding constants that were measured, or follow from measured constants, ωB97M-V's values with no outer waters were 9.3 powers of ten off on average (185% of their mean size), with a mean error of +9.3.", "log₁₀ K of exchange": {"ωB97M-V": -4.3, "PBE0-D3(BJ)": -3.8, "r²SCAN-D4": -4.0, "LC-ωPBE-D3(BJ)": -4.1}, "in_another_continuum": {"ωB97M-V in C-PCM": -4.4}}], "free_energy's_parts_kJ_per_mol": {"ωB97M-V energy in a vacuum": -96.6, "ωB97M-V SMD solvation": 95.9, "B3LYP-D4 nuclear motion, with spin and symmetry": 25.2, "total with no outer waters": 24.5, "ωB97M-V change to the model with outer waters": -36.3, "total with 12 outer waters": -11.9}, "species": [{"species": "[TiO(H₂O)₅]²⁺", "spin": "singlet", "coordination_number": 6, "shape": "octahedral", "opposite_each_other": ["H₂O and H₂O", "H₂O and H₂O", "H₂O and O"], "bonds_to_the_centre": [{"donor": "O", "B3LYP-D4_lengths_Å": [1.616], "ωB97M-V_bond_orders": [2.12]}, {"donor": "H₂O", "B3LYP-D4_lengths_Å": [2.069, 2.074, 2.078, 2.078, 2.309], "ωB97M-V_bond_orders": [0.4, 0.4, 0.39, 0.39, 0.18]}], "ωB97M-V_charges_e": {"Ti": 1.46, "H₂O, on average": 0.22, "O": -0.54}, "most_positive_proton": {"on": "O", "ωB97M-V_charge_e": 0.457, "B3LYP-D4_bond_length_Å": 0.972}, "ωB97M-V_levels_eV": {"highest filled": -12.238, "lowest empty": -0.121}, "ωB97M-V_dipole_D": 10.23, "ωB97M-V_SMD_solvation_energy_kJ_per_mol": -983.9, "CCSD_T1_diagnostic": 0.0226, "B3LYP-D4_zero_point_energy_kJ_per_mol": 331.2, "symmetry_number": 4, "searched": {"relaxations by the learned potential": 264, "constitutions ranked by DFT": 16, "forms that DFT began to relax": 6}, "other_forms": [{"form": "[Ti(OH)₂(H₂O)₄]²⁺", "spin": "singlet", "shape": "octahedral", "donors": {"H₂O": 4, "OH": 2}, "free_energy_above_it_with_no_outer_waters_kJ_per_mol": {"ωB97M-V": 10.5, "PBE0-D3(BJ)": 5.5, "r²SCAN-D4": -2.2, "LC-ωPBE-D3(BJ)": 15.5}}, {"form": "[TiO(H₂O)₆]²⁺", "spin": "singlet", "shape": "pentagonal bipyramidal", "donors": {"O": 1, "H₂O": 6}, "free_energy_above_it_with_no_outer_waters_kJ_per_mol": {"ωB97M-V": 32.3, "PBE0-D3(BJ)": 35.7, "r²SCAN-D4": 27.1, "LC-ωPBE-D3(BJ)": 39.4}}], "forms_compared_with_outer_waters": {"about": "Each is from its own search, and as DFT left it. Their free energies are by ωB97M-V and the learned potential's vibrations, and are unsure by about 10 kJ/mol. ", "forms": [{"form": "[TiO(H₂O)₅]²⁺", "spin": "singlet", "shape": "octahedral", "donors": {"H₂O": 5, "O": 1}, "free_energy_kJ_per_mol": 0}, {"form": "[Ti(OH)₂(H₂O)₄]²⁺", "spin": "singlet", "shape": "octahedral", "donors": {"H₂O": 4, "OH": 2}, "free_energy_kJ_per_mol": 2}, {"form": "[TiO(H₂O)₆]²⁺", "spin": "singlet", "shape": "pentagonal bipyramidal", "donors": {"H₂O": 6, "O": 1}, "free_energy_kJ_per_mol": 41}]}, "its_clusters_with_outer_waters": [{"hydrogen_bonds_given_to_the_outer_waters": 9, "hydrogen_bonds_taken_from_them": 2, "ωB97M-V_charge_on_them_e": 0.73, "B3LYP-D4_bonds_to_the_centre_Å": {"O": [1.625], "H₂O": [2.032, 2.038, 2.077, 2.08, 2.508]}, "ωB97M-V_chemical_potential_less_that_with_no_outer_waters_kJ_per_mol": -43.9}, {"hydrogen_bonds_given_to_the_outer_waters": 10, "hydrogen_bonds_taken_from_them": 2, "ωB97M-V_charge_on_them_e": 0.79, "B3LYP-D4_bonds_to_the_centre_Å": {"O": [1.629], "H₂O": [2.034, 2.04, 2.065, 2.065, 2.54]}, "ωB97M-V_chemical_potential_less_that_with_no_outer_waters_kJ_per_mol": -38.7}]}, {"species": "C₂H₂O₄", "spin": "singlet", "the_ligands'_movable_protons_are_on": {"carboxyl O": 2}, "most_positive_proton": {"on": "O", "ωB97M-V_charge_e": 0.444, "B3LYP-D4_bond_length_Å": 0.978}, "ωB97M-V_most_negative_donor's_charge_e": -0.55, "ωB97M-V_levels_eV": {"highest filled": -10.83, "lowest empty": 0.26}, "ωB97M-V_dipole_D": 4.28, "ωB97M-V_SMD_solvation_energy_kJ_per_mol": -45.9, "CCSD_T1_diagnostic": 0.0162, "B3LYP-D4_zero_point_energy_kJ_per_mol": 126.8, "symmetry_number": 1, "searched": {"relaxations by the learned potential": 176, "constitutions ranked by DFT": 1, "forms that DFT began to relax": 4}, "its_clusters_with_outer_waters": [{"hydrogen_bonds_given_to_the_outer_waters": 2, "hydrogen_bonds_taken_from_them": 3, "ωB97M-V_charge_on_them_e": 0.19, "ωB97M-V_chemical_potential_less_that_with_no_outer_waters_kJ_per_mol": -1.9}, {"hydrogen_bonds_given_to_the_outer_waters": 2, "hydrogen_bonds_taken_from_them": 2, "ωB97M-V_charge_on_them_e": 0.16, "ωB97M-V_chemical_potential_less_that_with_no_outer_waters_kJ_per_mol": -6.9}, {"hydrogen_bonds_given_to_the_outer_waters": 2, "hydrogen_bonds_taken_from_them": 4, "ωB97M-V_charge_on_them_e": 0.23, "ωB97M-V_chemical_potential_less_that_with_no_outer_waters_kJ_per_mol": -8.8}]}, {"species": "[TiO(C₂H₂O₄)(H₂O)₄]²⁺", "spin": "singlet", "coordination_number": 6, "shape": "distorted octahedral", "opposite_each_other": ["H₂O and H₂O", "H₂O and H₂O", "O and carboxyl O of C₂H₂O₄"], "bonds_to_the_centre": [{"donor": "carboxyl O of C₂H₂O₄", "B3LYP-D4_lengths_Å": [2.446], "ωB97M-V_bond_orders": [0.13]}, {"donor": "O", "B3LYP-D4_lengths_Å": [1.608], "ωB97M-V_bond_orders": [2.14]}, {"donor": "H₂O", "B3LYP-D4_lengths_Å": [2.039, 2.074, 2.079, 2.089], "ωB97M-V_bond_orders": [0.44, 0.4, 0.39, 0.38]}], "ωB97M-V_charges_e": {"Ti": 1.45, "C₂H₂O₄": 0.18, "H₂O, on average": 0.22, "O": -0.52}, "the_ligands'_movable_protons_are_on": {"carboxyl O": 2}, "most_positive_proton": {"on": "O", "ωB97M-V_charge_e": 0.457, "B3LYP-D4_bond_length_Å": 0.973}, "ωB97M-V_levels_eV": {"highest filled": -11.829, "lowest empty": -0.268}, "ωB97M-V_dipole_D": 7.58, "ωB97M-V_SMD_solvation_energy_kJ_per_mol": -903.1, "CCSD_T1_diagnostic": 0.0213, "B3LYP-D4_zero_point_energy_kJ_per_mol": 401.2, "symmetry_number": 4, "searched": {"relaxations by the learned potential": 660, "constitutions ranked by DFT": 88, "forms that DFT began to relax": 18}, "other_forms": [{"form": "[Ti(C₂HO₄)(OH)(H₂O)₃]²⁺", "spin": "singlet", "shape": "octahedral", "donors": {"carboxyl O of C₂HO₄": 2, "H₂O": 3, "OH": 1}, "the_ligands'_movable_protons_are_on": {"carboxyl O": 1}, "free_energy_above_it_with_no_outer_waters_kJ_per_mol": {"ωB97M-V": 7.7, "PBE0-D3(BJ)": 4.0, "r²SCAN-D4": -1.9, "LC-ωPBE-D3(BJ)": 11.2}}], "B3LYP-D4_harmonic_wavenumbers_cm⁻¹": "26 41 70 85 107 108 116 143 159 162 165 172 178 195 212 222 244 259 288 292 302 334 384 419 426 439 447 469 546 561 631 633 648 653 665 674 828 850 859 1044 1185 1198 1338 1463 1578 1581 1584 1611 1770 1786 3250 3657 3662 3721 3723 3726 3779 3800 3800 3801", "B3LYP-D4_atoms_Å": "Ti 0.000 0.000 0.000; O 3.457 -4.230 0.405; C 2.827 -3.084 0.456; O 3.331 -1.992 0.297; C 1.316 -3.232 0.747; O 0.567 -2.278 0.687; O 0.963 -4.451 1.058; O -1.849 -0.944 -0.239; O 0.530 -0.780 -1.853; O -0.387 0.136 2.033; O -0.432 1.483 -0.447; O 1.979 0.295 0.393; H 4.409 -4.095 0.219; H 0.001 -4.501 1.237; H -2.667 -0.427 -0.138; H -2.005 -1.815 0.166; H 0.110 -0.441 -2.662; H 0.640 -1.741 -1.964; H -1.029 0.783 2.374; H -0.452 -0.662 2.587; H 2.464 1.046 0.013; H 2.561 -0.513 0.371", "its_clusters_with_outer_waters": [{"hydrogen_bonds_given_to_the_outer_waters": 9, "hydrogen_bonds_taken_from_them": 2, "ωB97M-V_charge_on_them_e": 0.88, "B3LYP-D4_bonds_to_the_centre_Å": {"carboxyl O of C₂H₂O₄": [2.5], "O": [1.631], "H₂O": [2.037, 2.044, 2.057, 2.058]}, "ωB97M-V_chemical_potential_less_that_with_no_outer_waters_kJ_per_mol": -92.5}], "the_first_cluster's_B3LYP-D4_atoms_Å": "Ti 0.000 0.000 0.000; O 2.493 -4.296 -2.190; C 2.218 -3.243 -1.499; O 2.790 -2.159 -1.562; C 1.044 -3.415 -0.509; O 0.529 -2.443 0.016; O 0.701 -4.649 -0.296; O -1.936 -0.688 0.096; O -0.125 -0.315 -2.030; O 0.106 -0.335 2.014; O -0.266 1.609 0.021; O 2.030 -0.015 -0.163; H 3.278 -4.175 -2.883; H -0.085 -4.693 0.364; H -2.644 -0.061 -0.222; H -2.170 -1.610 -0.213; H -0.823 0.268 -2.459; H -0.312 -1.254 -2.337; H -0.468 0.270 2.579; H 0.016 -1.263 2.378; H 2.494 0.808 -0.503; H 2.387 -0.807 -0.645; O -2.432 2.726 1.231; H -2.476 3.694 1.280; H -1.590 2.514 0.764; O 2.417 -3.718 2.618; H 2.523 -4.663 2.813; H 3.092 -3.280 3.161; O -3.623 1.204 -0.713; H -4.585 1.090 -0.687; H -3.398 1.870 -0.018; O -2.070 1.176 -3.017; H -2.674 1.285 -2.245; H -1.801 2.074 -3.262; O -0.100 -2.809 3.008; H -0.323 -2.811 3.952; H 0.830 -3.155 2.949; O 4.377 -4.093 -3.851; H 4.060 -4.237 -4.757; H 4.669 -3.144 -3.812; O 3.249 2.155 -1.020; H 2.752 2.949 -0.763; H 3.277 2.188 -1.990; O -0.698 -2.789 -2.766; H -1.110 -2.857 -3.641; H -1.405 -3.024 -2.120; O -1.426 1.304 3.399; H -1.888 1.854 2.723; H -2.132 0.834 3.872; O -1.292 -4.568 1.331; H -1.598 -5.378 1.768; H -0.964 -3.956 2.044; O -2.497 -3.159 -0.701; H -2.190 -3.741 0.035; H -3.436 -3.362 -0.834; O 4.841 -1.478 -3.363; H 4.168 -1.593 -2.660; H 5.668 -1.283 -2.895"}], "notes_on_the_results": {"doubts": ["[TiO(C₂H₂O₄)(H₂O)₄]²⁺: In a cluster with outer waters: It has an imaginary wavenumber of 103i cm⁻¹, which was counted as real, so it may not be a minimum."]}, "run_times": ["a search by a learned potential (OrbMol-v2, with a cheap continuum), with single points by B3LYP-D4 in C-PCM water in PySCF, 3 runs (3 to 20 atoms): 18 to 161 s each on 8 vCPUs (AMD EPYC, Intel Xeon).", "relaxation of the likeliest forms by B3LYP-D4 in C-PCM water, in PySCF, 5 runs (17 to 25 atoms): 244 to 1,226 s each on 8 vCPUs (AMD EPYC, Intel Xeon).", "a search by a learned potential (OrbMol-v2, with a cheap continuum), with single points and forces by B3LYP-D4 in C-PCM water in PySCF (20 atoms): 174 s on 8 vCPUs (Intel Xeon).", "relaxation of the likeliest forms by B3LYP-D4 in C-PCM water, in PySCF, 2 runs (3 to 8 atoms): 17 to 76 s each on 4 vCPUs (AMD EPYC).", "vibrations by B3LYP-D4 in C-PCM water, in PySCF, 2 runs (3 to 8 atoms): 5 to 92 s each on 4 vCPUs (AMD EPYC).", "def2-TZVPD single points in PySCF, in four functionals in SMD water, and in ωB97M-V also in C-PCM and a vacuum, 18 runs (3 to 22 atoms): 11 to 1,708 s each on 4 vCPUs (AMD EPYC, Intel Xeon).", "vibrations by B3LYP-D4 in C-PCM water, in PySCF, 6 runs (17 to 22 atoms): 204 to 489 s each on 16 vCPUs (AMD EPYC, Intel Xeon).", "a search for forms with more bound waters by a learned potential (OrbMol-v2, with a cheap continuum), with single points by B3LYP-D4 in C-PCM water in PySCF, 2 runs (20 to 25 atoms): 55 to 110 s each on 8 vCPUs (AMD EPYC).", "a search of outer waters by a learned potential (OrbMol-v2, with a cheap continuum), 10 runs (44 to 58 atoms): 679 to 1,646 s each on 32 vCPUs (AMD EPYC, Intel Xeon).", "relaxation with outer waters by B3LYP-D4 in C-PCM water, in PySCF, 17 runs (44 to 58 atoms): 292 to 2,060 s each on 16 vCPUs (AMD EPYC, Intel Xeon).", "a search of outer waters by a learned potential (OrbMol-v2, with a cheap continuum), with a closed-shell stand-in for the centre, 7 runs (53 to 58 atoms): 1,383 to 2,131 s each on 32 vCPUs (AMD EPYC).", "def2-TZVPD single points in PySCF, in three functionals in SMD water, 9 runs (44 to 56 atoms): 649 to 1,744 s each on 16 vCPUs (AMD EPYC, Intel Xeon).", "vibrations with outer waters by B3LYP-D4 in C-PCM water, in PySCF, 10 runs (44 to 58 atoms): 1,257 to 2,399 s each on 32 vCPUs (AMD EPYC).", "a search by a learned potential (OrbMol-v2, with a cheap continuum), with single points by B3LYP-D4 in C-PCM water in PySCF (25 atoms): 601 s on 16 vCPUs (AMD EPYC).", "a search by a learned potential (OrbMol-v2, with a cheap continuum), with single points and forces by B3LYP-D4 in C-PCM water in PySCF, 2 runs (25 atoms): 466 to 512 s each on 16 vCPUs (AMD EPYC, Intel Xeon).", "def2-TZVPD single points in PySCF, in three functionals in SMD water (58 atoms): 1,109 s on 32 vCPUs (AMD EPYC)."]}